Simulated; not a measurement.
{"material": "AlN with In on 25% of the cation sites, with the dopants filling whole columns along c, stress-free", "series": ["AlN with 12 In on cation sites, in a cell of 48 formula units, stress-free: the dopants' arrangement changes", "AlN with 12 X on cation sites, in a cell of 48 formula units, with the dopants filling whole columns along c, stress-free: the element X changes", "AlN with n In on cation sites, in a cell of 48 formula units, with the dopants filling whole columns along c, stress-free: the number n changes"], "method": "Plane-wave PAW DFT in our DFT code, with static nuclei, in a neutral periodic cell of 48 formula units, Al36In12N48. Structures were searched with the learned potential PET-MAD, which also proposed the steps, and relaxed on r²SCAN+rVV10's forces at the k-point (¼, ¼, ¼). Values in r²SCAN, PBEsol and LDA are each relaxed again in that functional, on its own lattice, and HSE06's are single points on the r²SCAN+rVV10 structures. Energies, gaps and charges are taken on four k-points that include Γ, after a search for lower electronic states, which also tries spin in the main method, and in the others if the gap is narrow. A gap is between the last filled and the first empty level there, a defect's included. The smooth cutoff is centred at 570 eV, or 510 eV in HSE06. The cell's size and c/a are free, and it keeps its hexagonal shape. Coordinations are Hoppe's effective ones, with their weighted bond lengths. The dopants' and vacancies' sites aren't searched again in the reversed state, so it can differ in energy. Uniform reversal is a climbing elastic band on which the columns of atoms along c are held in step. The atoms are otherwise free. A barrier is its top over the starting state. That top wasn't tested for a second unstable direction, so a lower way may lie beside it. The polarisation is half the charge that a reversal moves along c, by Berry phases. Those phases, and the images' and the reversed state's energies, are at (¼, ¼, ¼). The steepest slope is the field along c at which the band's own path would run downhill throughout. Nothing is relaxed in a field, so it only estimates the intrinsic coercive field. Real films switch by nuclei and moving walls, at lower fields. The free path holds no atoms, and its barrier depends on the cell's size. It was searched with PET-MAD, on which its way between the saddles rests. The other methods have only the saddle that is highest in the main one.", "known_errors": ["The checks against measurements give mean differences, for r²SCAN+rVV10 unless another method is named. Our marks were set beforehand. A value's is in brackets, and changes between compositions or stresses have to be within 50% of their size, with 80% going the right way.", "The polarisation, against the remanent one of AlScN, AlBN, AlYN, AlGdN, GaScN and ZnMgO films: 7% off on 15 values (mark 10%); the changes are 37% off; 6 of 6 go the right way. This met our marks.", "The steepest slope of a uniform reversal's energy against its polarisation, in stress-free cells, against alloy films' coercive fields: 4.0 times as large on 9 values (mark 50%). This missed our marks. In clamped AlScN it's 6 times. Films switch by nuclei and moving walls.", "That slope's relative changes, against those of coercive fields: the changes are 39% off; 12 of 14 go the right way. This met our marks.", "Barriers have no measured values. Other dopants weren't checked, nor the effects of vacancies.", "VASP's r²SCAN+rVV10 differs by 1% on 6 barriers (of 228 meV per formula unit on average).", "In undoped crystals, on 24 barriers (of 409 meV per formula unit on average), the differences from the RPA are 3% for r²SCAN+rVV10, 4% for r²SCAN, 8% for PBEsol, 4% for LDA and 2% for HSE06.", "The free path is searched twice, the second time harder, and the lower sound one is kept. ", "Our DFT code warns that the Berry phases' mesh is coarse, but 2×2×4 k-points changed 7 polarisations by 0.2% at most.", "Another quasi-random arrangement of the dopants changed 12 uniform barriers by 4% on average, and 19 meV per formula unit at most."], "starting_state": {"r²SCAN+rVV10": {"a_A": 3.209, "c_A": 5.153, "c_over_a": 1.606, "mean_u": 0.3811, "least_and_most_buckling_of_a_column_A": [0.39, 0.74], "volume_per_cation_site_A3": 22.98, "by_element": {"Al": {"coordination": 4.0, "bond_A": 1.904, "bader_charge_e": 2.49}, "In": {"coordination": 4.0, "bond_A": 2.124, "bader_charge_e": 1.56}, "N": {"coordination": 3.7, "bond_A": 1.933, "bader_charge_e": -2.26}}}, "gap_eV": {"r²SCAN+rVV10": 2.81, "HSE06": 3.59}}, "uniform_reversal": {"by the layered hexagonal structure": {"motion": "Each buckled layer flattens, and buckles the other way.", "barrier_meV_per_formula_unit": {"r²SCAN+rVV10": 359.2, "r²SCAN": 368.4, "PBEsol": 325.9, "LDA": 332.9, "HSE06": 360.9}, "polarisation_uC_per_cm2": {"r²SCAN+rVV10": 127.2, "r²SCAN": 126.8, "PBEsol": 126.9, "LDA": 129.2}, "steepest_slope_as_a_field_there_and_back_MV_per_cm": {"r²SCAN+rVV10": [39.9, 39.9], "r²SCAN": [40.5, 40.5], "PBEsol": [35.9, 36.0], "LDA": [37.2, 37.1]}, "reversed_state's_energy_meV_per_formula_unit": {"r²SCAN+rVV10": -0.1, "r²SCAN": -0.1, "PBEsol": -0.2, "LDA": -0.2}, "r²SCAN+rVV10": {"anions'_mean_travel_against_the_cations_A": 1.226, "effective_charge_of_an_anion_over_that_travel_e": -2.98, "images": {"charge_switched_uC_per_cm2": [0.0, 7.2, 17.0, 30.9, 52.1, 82.8, 127.1, 171.6, 202.3, 223.4, 237.3, 247.1, 254.3], "energy_meV_per_formula_unit": [0.0, 21.7, 76.6, 152.9, 243.8, 324.2, 359.4, 323.9, 243.4, 152.7, 76.5, 21.5, -0.1], "largest_force_left_eV_per_A": 0.03}}, "top": {"r²SCAN+rVV10": {"a_A": 3.388, "c_A": 4.427, "c_over_a": 1.307, "mean_u": 0.5, "least_and_most_buckling_of_a_column_A": [0.0, 0.0], "volume_per_cation_site_A3": 22.0, "by_element": {"Al": {"coordination": 4.1, "bond_A": 1.95, "bader_charge_e": 2.51}, "In": {"coordination": 4.9, "bond_A": 2.153, "bader_charge_e": 1.66}, "N": {"coordination": 4.1, "bond_A": 1.99, "bader_charge_e": -2.3}}}, "gap_eV": {"r²SCAN+rVV10": 2.14, "HSE06": 2.88}}}}, "lowest_free_path_found": {"search": "PET-MAD relaxed 10 paths, towards 1 reversed state. The one that was kept, by its r²SCAN+rVV10 top, began as the route by the layered hexagonal structure, taken by single columns. It has 19 high summits in PET-MAD, of which r²SCAN+rVV10 refined 1.", "barrier_meV_per_formula_unit": {"r²SCAN+rVV10": 96.9, "r²SCAN": 92.2, "PBEsol": 93.6, "LDA": 98.1, "HSE06": 91.7}, "r²SCAN+rVV10": {"barrier_eV_per_cell": 4.65, "barrier_over_the_lowest_uniform_one": 0.27, "columns_at_the_top": {"under a fifth of the way": 7, "on their way": 1, "over four fifths of the way": 16}}, "top": {"r²SCAN+rVV10": {"a_A": 3.221, "c_A": 5.227, "c_over_a": 1.622, "mean_u": 0.5425, "least_and_most_buckling_of_a_column_A": [-0.76, 0.72], "volume_per_cation_site_A3": 23.49, "by_element": {"Al": {"coordination": 3.9, "bond_A": 1.897, "bader_charge_e": 2.5}, "In": {"coordination": 3.9, "bond_A": 2.124, "bader_charge_e": 1.57}, "N": {"coordination": 3.7, "bond_A": 1.927, "bader_charge_e": -2.26}}}, "gap_eV": {"r²SCAN+rVV10": 2.68, "HSE06": 3.44}}}, "changes": {"from": "AlN with In on 25% of the cation sites, stress-free", "the barrier to uniform reversal by the layered hexagonal structure, in meV per formula unit": {"r²SCAN+rVV10": 27.9, "r²SCAN": 27.9, "PBEsol": 25.6, "LDA": 26.8, "HSE06": 27.5, "methods_agree_on_the_sign": "yes"}, "the barrier on the lowest free path found, in meV per formula unit": {"r²SCAN+rVV10": -0.3, "r²SCAN": -1.4, "PBEsol": -0.1, "LDA": -0.4, "HSE06": -2.0, "methods_agree_on_the_sign": "too close to tell"}, "the polarisation that reverses by the layered hexagonal structure, in μC/cm²": {"r²SCAN+rVV10": -0.5, "r²SCAN": -0.5, "PBEsol": -0.5, "LDA": -0.4, "methods_agree_on_the_sign": "yes"}}, "r²SCAN+rVV10_structure_at_the_top_by_the_layered_hexagonal_structure": {"cell_A": [[10.163, 0.0, 0.0], [0.0, 11.736, 0.0], [0.0, 0.0, 8.853]], "fractional_positions": {"Al": "0.9943 0.0023 0.9703; 0.1588 0.2488 0.9703; 0.0007 0.1620 0.2203; 0.1557 0.4099 0.2203; 0.9943 0.0023 0.4703; 0.1588 0.2488 0.4703; 0.0007 0.1620 0.7203; 0.1557 0.4099 0.7203; 0.0001 0.5044 0.9703; 0.1554 0.7563 0.9703; 0.0014 0.6713 0.2203; 0.1558 0.9204 0.2203; 0.0001 0.5044 0.4703; 0.1554 0.7563 0.4703; 0.0014 0.6713 0.7203; 0.1558 0.9204 0.7203; 0.5059 0.2368 0.9703; 0.3268 0.1684 0.2203; 0.5059 0.2368 0.4703; 0.3268 0.1684 0.7203; 0.5034 0.7610 0.9703; 0.5050 0.9275 0.2203; 0.5034 0.7610 0.4703; 0.5050 0.9275 0.7203; 0.6751 0.9987 0.9703; 0.8343 0.2414 0.9702; 0.6707 0.1552 0.2202; 0.6751 0.9987 0.4703; 0.8343 0.2414 0.4702; 0.6707 0.1552 0.7202; 0.6729 0.4996 0.9703; 0.8414 0.7565 0.9703; 0.8384 0.9214 0.2202; 0.6729 0.4996 0.4703; 0.8414 0.7565 0.4703; 0.8384 0.9214 0.7202", "In": "0.3294 0.0016 0.9703; 0.5023 0.4003 0.2203; 0.3294 0.0016 0.4703; 0.5023 0.4003 0.7203; 0.3298 0.4952 0.9703; 0.3271 0.6733 0.2203; 0.3298 0.4952 0.4703; 0.3271 0.6733 0.7203; 0.8430 0.4095 0.2202; 0.8430 0.4095 0.7202; 0.6722 0.6776 0.2203; 0.6722 0.6776 0.7203", "N": "0.9980 0.0035 0.2203; 0.1604 0.2469 0.2203; 0.9994 0.1640 0.4702; 0.1452 0.4070 0.4703; 0.9980 0.0035 0.7203; 0.1604 0.2469 0.7203; 0.9994 0.1640 0.9702; 0.1452 0.4070 0.9703; 0.0145 0.5120 0.2203; 0.1489 0.7624 0.2203; 0.9984 0.6668 0.4703; 0.1468 0.9147 0.4703; 0.0145 0.5120 0.7203; 0.1489 0.7624 0.7203; 0.9984 0.6668 0.9703; 0.1468 0.9147 0.9703; 0.3269 0.0019 0.2203; 0.5020 0.2198 0.2202; 0.3291 0.1850 0.4703; 0.5198 0.4016 0.4703; 0.3269 0.0019 0.7203; 0.5020 0.2198 0.7202; 0.3291 0.1850 0.9703; 0.5198 0.4016 0.9703; 0.3172 0.4880 0.2203; 0.4985 0.7714 0.2203; 0.3312 0.6860 0.4703; 0.5161 0.9203 0.4703; 0.3172 0.4880 0.7203; 0.4985 0.7714 0.7203; 0.3312 0.6860 0.9703; 0.5161 0.9203 0.9703; 0.6735 0.9965 0.2202; 0.8339 0.2297 0.2202; 0.6714 0.1608 0.4702; 0.8378 0.4128 0.4702; 0.6735 0.9965 0.7202; 0.8339 0.2297 0.7202; 0.6714 0.1608 0.9702; 0.8378 0.4128 0.9702; 0.6688 0.5017 0.2203; 0.8530 0.7634 0.2203; 0.6703 0.6708 0.4703; 0.8356 0.9190 0.4702; 0.6688 0.5017 0.7203; 0.8530 0.7634 0.7203; 0.6703 0.6708 0.9703; 0.8356 0.9190 0.9702"}}, "run_times": ["one route's r²SCAN+rVV10 relaxations and elastic bands in our DFT code, with starts and steps from PET-MAD (96 atoms): 577 s on 8 vCPUs (Intel Xeon).", "a search for paths with PET-MAD, and its r²SCAN+rVV10 saddles in our DFT code, 2 runs (96 atoms): 2,032 to 4,620 s each on 16 vCPUs (AMD EPYC, Intel Xeon).", "r²SCAN+rVV10 single points in our DFT code, with a search for lower electronic states and Bader charges (96 atoms): 872 s on 8 vCPUs (Intel Xeon).", "the phases, bands and saddle relaxed again in r²SCAN, in our DFT code, with steps from PET-MAD (96 atoms): 527 s on 8 vCPUs (Intel Xeon).", "r²SCAN single points in our DFT code, with a search for lower electronic states (96 atoms): 138 s on 8 vCPUs (Intel Xeon).", "the phases, bands and saddle relaxed again in PBEsol, in our DFT code, with steps from PET-MAD (96 atoms): 685 s on 8 vCPUs (Intel Xeon).", "PBEsol single points in our DFT code, with a search for lower electronic states (96 atoms): 97 s on 8 vCPUs (Intel Xeon).", "the phases, bands and saddle relaxed again in LDA, in our DFT code, with steps from PET-MAD (96 atoms): 413 s on 8 vCPUs (Intel Xeon).", "LDA single points in our DFT code, with a search for lower electronic states (96 atoms): 83 s on 8 vCPUs (Intel Xeon).", "HSE06 single points in our DFT code, with a search for lower electronic states (96 atoms): 1,528 s on 16 vCPUs (Intel Xeon).", "r²SCAN+rVV10 single points in our DFT code, with a search for lower electronic states and Berry phases (96 atoms): 597 s on 8 vCPUs (Intel Xeon).", "r²SCAN single points in our DFT code, with a search for lower electronic states and Berry phases (96 atoms): 175 s on 8 vCPUs (Intel Xeon).", "PBEsol single points in our DFT code, with a search for lower electronic states and Berry phases (96 atoms): 123 s on 8 vCPUs (Intel Xeon).", "LDA single points in our DFT code, with a search for lower electronic states and Berry phases (96 atoms): 125 s on 8 vCPUs (Intel Xeon)."]}